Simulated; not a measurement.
{"formula": "Ba(AsF6)F", "space_group": "P-1", "property": "point defect", "of": {"defect": "interstitial H"}, "method": {"name": "HSE06 supercell at one k-point, with the atoms held where r²SCAN left them after a search in PBEsol, and corrected for its size", "program": "VASP 6.6.1, with our DFT code for the band gap and the permittivities, and pydefect 0.10.1 for the correction"}, "notes": ["Charges from +1 to −1 were calculated, in a supercell of 90 atoms whose images lie 10.9 Å apart. There, at one mean-value k-point, away from Γ, VASP relaxed eleven defect structures with PBEsol, and then, with r²SCAN, the best at each charge that the defect held. A relaxation stops, often at its first step in the second functional, once it is predicted to gain under 4 meV more in the first or 8 meV in the second, and that gain is counted. One that runs out of steps may have up to 50 meV left. The size correction (after Kumagai and Oba) uses a static permittivity of 6.8 to 8.1 by axis.", "Only its likeliest places were calculated, so a lower one may have been missed. Only the nearest neighbours are listed, so longer bonds may be left out.", "The remaining notes are on the crystal's structure and ground state.", "The gap of a halide in r²SCAN is typically 25 to 35% too narrow, by our tests."], "caution": "Some of these results are doubtful; see the notes after them.", "structure": {"cell": {"a": 4.75, "b": 7.469, "c": 7.633, "alpha": 106.83, "beta": 102.17, "gamma": 90.23}, "sites": [["Ba", "2i", 0.1691, 0.3368, 0.2783], ["As", "2i", 0.3543, 0.1872, 0.7902], ["F", "2i", 0.0882, 0.0642, 0.846], ["F", "2i", 0.1305, 0.1816, 0.5783], ["F", "2i", 0.212, 0.3956, 0.9007], ["F", "2i", 0.2851, 0.5809, 0.5994], ["F", "2i", 0.3776, 0.6884, 0.2565], ["F", "2i", 0.4258, 0.7995, 0.9905], ["F", "2i", 0.4899, 0.977, 0.6895]], "relaxed_in": "r²SCAN", "starting_structure": "a guess, made by putting other elements into another crystal's structure, and relaxing or resizing it with learned potentials"}, "values": {"host_band_gap_eV": 6.39, "stable_charges": [1, -1], "transition_levels": [{"charges": "+1/-1", "above_valence_band_eV": 4.42, "below_conduction_band_eV": 1.97}]}, "ground_state": {"method": "r²SCAN", "program": "our DFT code", "energy_above_hull_meV_per_atom": 0, "magnetic_order": "none"}, "notes_on_the_results": {"notes": ["VASP then ran HSE06 on three of the defect's structures and on the perfect cell, with the atoms held. Those are the states that were stable in r²SCAN or might become so, and the hybrid hasn't tested any other charge. The valence-band top is the perfect cell's highest level, moved by r²SCAN's step from its k-point to the true top, and the gap of 6.4 eV is HSE06's by our DFT code.", "As the Fermi level rises through the gap, the defect's charge goes from +1 to −1. (+1/−1) lies 4.42 eV above the valence-band top and 1.97 eV below the conduction-band bottom. It takes more than one electron at once (negative U), and there the charge 0 lies 0.63 eV higher.", "Counting from the valence-band top, the study from r²SCAN's energies, in the same gap, has (+1/−1) at 4.36 eV.", "At a charge of +1, it has 2 F at 1.14 Å. At a charge of −1, it has 2 F at 1.10 to 1.16 Å, and one F atom has moved 0.7 Å towards it.", "At a charge of −1, HSE06 leaves a force of 0.8 eV/Å, net of any in the perfect cell, on an atom, so that state might gain up to some tenths of an eV by relaxing.", "HSE06 often makes so wide a gap too narrow, by a few tenths of an eV or, in the widest, by over 2 eV, so levels may lie further from one edge or both than is given, and one just inside the true gap may be missed."], "on_the_method": {"known_error": "This sort of defect wasn't checked systematically, but donors' levels deeper than 0.1 eV were 0.3 eV from measured ones on average, and anion vacancies' 0.5 eV."}}, "run_times": {"this_property": ["Our DFT code, r²SCAN single point (18 atoms, 45 k-points): 18 s on 4 vCPUs (AMD EPYC).", "Our DFT code, HSE06 single point with band energies (18 atoms, 24 k-points, bands at 3 k-points): 83 s on 16 vCPUs (AMD EPYC).", "Our DFT code, r²SCAN single point with band energies (18 atoms, 72 k-points, bands at 4 k-points): 8 s on 16 vCPUs (AMD EPYC).", "Our DFT code, r²SCAN DFPT Γ-point phonons, permittivity and Born charges with their ground state (18 atoms, 45 k-points, further k-points of its own for the field's response): 59 s on 16 vCPUs (AMD EPYC).", "pydefect, finite-size charge corrections, 13 runs: 2 to 3 s each on 4 vCPUs, summing to 34 s.", "Its runs, timed or not, include those on the perfect crystal, and the semilocal search for the defect's structures."]}}